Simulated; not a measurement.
{"formula": "MgCdSe2", "space_group": "Pmn2_1", "property": "spontaneous polarisation and its reversal", "method": {"name": "r²SCAN+rVV10, by the Berry phase along a path from a relaxed non-polar structure, at 0 K", "program": "The DFT code, with our own scripts for that structure, the path, the branch and the barrier", "known_error": "In our tests on 22 ferroelectric phases, the polarisation at 0 K was typically 28% from the one measured at finite temperature and usually too high, by half or more in all five with barriers under 5 meV per atom. At worst it was 6.6 times the measured one in SrBi₂Ta₂O₉ and 3.5 times in Sn₂P₂S₆, or 1.9 and 2.3 times other published values, which we took up only after seeing those misses. No measurement tests the barrier or the field."}, "notes": ["The polarisation is the change from the reference, a non-polar structure halfway to the reversed crystal, on the one branch that the Berry phase follows over 7 points of a path from there to the crystal, which are interpolated and not relaxed. It is the charge that this route carries, and one that moves other atoms, or turns whole molecules, can give another size or the opposite sign.", "The reference was relaxed with its symmetry held, and is given with its own axes, origin and order of sites.", "The shifts of the crystal's sites run from the reference to the crystal, and are measured from the mean of the Se atoms.", "The reference is the top of the path. Another route could be easier.", "The ideal field comes from the path's steepest slope of the energy against the polarisation, with the whole crystal turning over at once. Real crystals switch at far lower fields, by moving the walls between domains, if they don't break down first.", "References were sought only in the crystal's primitive cell. An antipolar order that needs a larger cell wasn't tried, and could lie far lower, even below the crystal.", "Beside a near reference, a far one is taken for the top of the polar well only where a firm path with a low barrier leads to it.", "The remaining notes are on the crystal's structure and ground state.", "The gap in r²SCAN+rVV10 is typically 20 to 30% too narrow, by our tests."], "caution": "Some of these results are doubtful; see the notes after them.", "values": {"spontaneous_polarisation_μC_per_cm2": 64.3, "switching_barrier_upper_bound_meV_per_atom": 94.6, "polar_well_depth_upper_bound_meV_per_atom": 94.6, "ideal_switching_field_upper_bound_MV_per_cm": 18.9, "its_components_along_the_axes_μC_per_cm2": {"c": -64.3}, "quanta_between_branches_μC_per_cm2": {"c": 50.8}, "shifts_along_the_polarisation_Å": {"Mg": 0.63, "Cd": 1.3, "Se1": 0.01, "Se2": -0.01}, "reference_band_gap_eV": 0.84, "reference_energy_above_the_crystal_meV_per_atom": 94.6, "reference_structure": {"space_group": "Pmmn", "origin_choice": 2, "cell": {"a": 4.064, "b": 5.28, "c": 8.723}, "sites": [["Mg", "2a", 0.25, 0.25, 0.1137], ["Cd", "2b", 0.25, 0.75, 0.3772], ["Se", "2b", 0.25, 0.75, 0.0876], ["Se", "2b", 0.25, 0.75, 0.6658]]}}, "structure": {"cell": {"a": 3.899, "b": 8.083, "c": 6.37}, "sites": [["Mg", "2a", 0, 0.098, 0], ["Cd", "2a", 0, 0.3815, 0.3955], ["Se", "2a", 0, 0.1021, 0.5982], ["Se", "2a", 0, 0.6583, 0.6]], "relaxed_in": "r²SCAN+rVV10", "starting_structure": "a calculated one from the Alexandria database"}, "ground_state": {"method": "r²SCAN+rVV10", "program": "dft", "energy_above_hull_meV_per_atom": 80, "magnetic_order": "none"}, "notes_on_the_results": {"notes": ["The path has a gap at every point that was calculated.", "The search went on to far references, which take a large shear, or a shift of over 1.2 Å for some atom or 0.56 Å as a root mean square. Their paths' values are printed only for comparison, since a real crystal may well not switch by so long a route.", "A far one, in space group Pnnm, lies 9.6 meV per atom below the crystal. Its unrelaxed path's barrier is 240 meV per atom from the crystal's side and 250 from that lower structure's, and it carries 37.3 μC/cm².", "A far one, in space group Pmmm, lies 311 meV per atom above the crystal. It gives no polarisation, since it has no gap, or one under 0.15 eV, in r²SCAN+rVV10 (whose gaps are usually too narrow).", "A far reference lies below the crystal, so the crystal is at best metastable.", "The remaining notes are on the crystal's structure and ground state.", "The crystal's relaxation began in space group P2_1 with 8 atoms in the primitive cell, and ended within 0.03 Å of the higher symmetry of space group Pmn2_1.", "Another structure of this formula, one built by analogy in space group P-4m2, lies 66 meV per atom below the crystal."]}, "run_times": {"this_property": ["r²SCAN+rVV10 relaxation, 3 runs (8 atoms, 54 k-points): from 19 s (5 steps) to 48 s (12 steps) on 4 vCPUs (Intel Xeon), summing to 1.8 min.", "r²SCAN+rVV10 relaxation, 4 runs (8 atoms): from 13 s (108 k-points, 6 steps) to 41 s (420 k-points, 3 steps) on 16 vCPUs, summing to 84 s.", "r²SCAN+rVV10 single point, 2 runs (8 atoms): 20 s (224 k-points) and 30 s (210 k-points) on 4 vCPUs (Intel Xeon).", "r²SCAN+rVV10 single point with band energies, 4 runs (8 atoms): from 16 s (120 k-points, bands at 141 k-points) to 33 s (224 k-points, bands at 485 k-points) on 16 vCPUs (Intel Xeon), summing to 83 s.", "r²SCAN+rVV10 single point with band energies, 7 runs (8 atoms): from 11 s (54 k-points, bands at 18 k-points) to 29 s (54 k-points, bands at 93 k-points) on 4 vCPUs (Intel Xeon), summing to 1.9 min.", "r²SCAN+rVV10 single point with Berry-phase polarisation, 15 runs (8 atoms): from 35 s (315 k-points) to 71 s (270 k-points) on 4 vCPUs (Intel Xeon), summing to 13 min.", "r²SCAN+rVV10 single point with Berry-phase polarisation, 3 runs (8 atoms, 270 k-points): 15 to 19 s each on 16 vCPUs (Intel Xeon), summing to 49 s.", "The learned potential PET-OMat, screening of polarisation-switching paths (8 atoms, 2 paths): 14 s on 4 vCPUs (Intel Xeon).", "Together these used 2.1 vCPU-hours."]}}